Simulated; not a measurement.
{"material": "amorphous Ge₂₉Te₃₁S₂₄Se₁₆", "family": "selector and phase-change alloys", "design": {"base": "Te", "second": "Se", "second_percent": 16, "third": "S", "third_percent": 24, "fourth": "Ge", "fourth_percent": 29}, "nominal_atomic_percent": {"Ge": 29.0, "S": 24.0, "Se": 16.0, "Te": 31.0}, "method": "One cell of this glass, which learned potentials quenched from the melt and DFT then relaxed. One cell's values scatter about the glass's. The melts were cooled under a load, which was chosen to bring six trial glasses near their measured densities. So fast a quench leaves more disorder than a real glass has, and the composition may really crystallise or unmix. VASP then calculated the cells in r²SCAN+rVV10 at one k-point, without spin. A cell counts as relaxed if no force is over 0.15 eV/Å. A learned potential proposes how the ions follow a strain or a field, and directions in which it slides are pinned. That can leave one cell's modulus a fifth too high. The moduli are Voigt's averages, an upper bound. Neighbours are counted within 0.4 Å of the sum of their covalent radii but not across four-membered rings, and their means are over the atoms. The mean bond length averages each kind of bond's median. The formation energy is from the elements' crystals and molecules, whose runs had their own cutoff and k-meshes, with no correction. The electrons' responses are plain r²SCAN's. The spectrum is of independent electrons on a finer mesh, with the empty bands raised by HSE06's shift. Tauc's line is fitted where α is 100,000 to 400,000 per cm. The index is at 1550 nm, from that spectrum alone. The index leaves out the defects' absorption, below the Tauc gap or under 0.25 eV in r²SCAN. A nearly gapless cell's index can be a fifth from the others'.", "check_against_measurements": {"summary": "Against measurements on chalcogenide films and glasses, this method's mean error, and its root-mean-square error in a change, were: density 3% low and 4% (32 cases, and 1 with no value); Young's modulus 14% low and 20% (32 cases); index 7% high and 11% (18 cases); dielectric constant κ 4% high and 24% (8 cases, and 2 with no value); Tauc gap 22% low and 29% (27 cases). Over amorphous materials of all sorts, they were 1% high and 2% for 50 bond lengths, and 1% high and 13% for 53 coordination numbers. Between like materials the Tauc gap did no better than predicting no change. There were too few cases to judge dielectric constant κ. No formation energy or thermal conductivity was compared.", "properties": {"density": {"bar": "met", "least_change_taken_as_resolved": "10%"}, "Young's modulus": {"bar": "missed, with an error in a change of 20%, against a bar of 13% and 44% for predicting no change", "least_change_taken_as_resolved": "22%"}, "refractive index": {"bar": "missed, with an error in a change of 11%, against a bar of 3.5% and 22% for predicting no change", "least_change_taken_as_resolved": "13%"}, "mean bond length": {"bar": "missed, with an error in a change of 2.7% among films, against a bar of 2% and 22% for predicting no change", "least_change_taken_as_resolved": "4%"}, "mean coordination number": {"bar": "missed, with an error in a change of 13% (15% among films), against a bar of 10% and 69% for predicting no change", "least_change_taken_as_resolved": "17%"}}, "failed": {"Tauc gap, between like materials": "an error in a change of 29%, against a bar of 9% and 24% for predicting no change"}}, "atoms_in_the_cell": {"Ge": 29, "S": 24, "Se": 16, "Te": 31}, "density_g_per_cm3": 4.33, "youngs_modulus_gpa": 18.043, "mean_coordination": 2.6, "mean_bond_length_angstrom": 2.453, "formation_energy_ev_per_atom": -0.113, "static_dielectric_constant": 15.853, "refractive_index": 3.299, "tauc_gap_ev": 0.746, "bulk_modulus_gpa": 13.935, "shear_modulus_gpa": 7.025, "electronic_dielectric_constant": 9.938, "hse06_gap_between_levels_at_gamma_ev": 0.807, "failures": [], "structure_from_the_learned_potential": {"cubic_cell_side_angstrom": 14.542, "positions_angstrom": {"Ge": [[4.764, 11.238, 13.91], [14.289, 12.965, 1.353], [12.898, 6.83, 13.386], [10.02, 9.917, 6.451], [10.82, 8.604, 9.92], [1.69, 14.207, 13.253], [0.786, 8.17, 4.588], [7.779, 7.865, 4.852], [12.102, 1.388, 9.585], [5.649, 7.552, 13.19], [7.086, 0.107, 0.489], [0.448, 13.997, 9.549], [1.712, 14.4, 6.12], [8.681, 13.869, 6.489], [4.96, 8.45, 7.38], [5.988, 13.84, 11.902], [1.751, 8.916, 12.726], [8.469, 4.247, 4.267], [13.183, 0.581, 12.941], [2.319, 3.02, 3.979], [9.788, 2.565, 7.006], [5.617, 2.951, 2.651], [7.173, 7.54, 10.078], [6.583, 11.069, 5.826], [1.304, 11.561, 4.185], [2.552, 6.267, 5.826], [0.645, 9.523, 1.529], [12.005, 11.987, 9.399], [3.857, 0.278, 9.212]], "S": [[0.5, 1.732, 13.205], [0.304, 6.34, 5.782], [11.665, 9.531, 7.884], [9.035, 7.426, 8.944], [2.367, 10.514, 2.529], [7.48, 8.303, 12.164], [7.819, 0.148, 12.893], [2.51, 13.258, 10.01], [13.861, 8.39, 2.923], [6.697, 2.94, 4.599], [4.522, 10.413, 6.435], [2.856, 13.022, 4.755], [6.187, 11.625, 12.248], [6.823, 2.339, 0.851], [13.946, 12.526, 3.518], [11.305, 3.198, 8.543], [1.664, 13.987, 1.083], [14.083, 10.961, 0.26], [5.597, 9.036, 9.458], [7.093, 9.8, 4.015], [9.904, 7.944, 5.437], [2.927, 7.637, 4.112], [3.096, 7.274, 7.766], [3.48, 0.874, 7.108]], "Se": [[6.045, 13.901, 9.536], [3.898, 1.425, 3.14], [6.001, 5.462, 10.034], [3.55, 4.159, 5.723], [6.347, 6.806, 6.41], [11.469, 1.772, 11.867], [7.832, 1.459, 7.604], [1.5, 7.75, 0.249], [2.61, 11.137, 12.861], [8.069, 10.599, 7.637], [9.391, 4.815, 6.344], [7.869, 6.244, 3.065], [0.695, 10.087, 5.952], [10.882, 14.104, 8.718], [14.475, 1.746, 9.362], [6.523, 13.329, 5.292]], "Te": [[12.499, 4.246, 0.23], [6.156, 5.143, 14.052], [0.212, 6.789, 9.816], [8.648, 11.335, 1.165], [9.787, 11.069, 10.821], [1.518, 4.538, 2.017], [4.159, 1.038, 12.925], [14.353, 12.991, 7.278], [2.729, 5.021, 12.91], [0.314, 1.661, 4.85], [5.375, 9.089, 0.696], [0.137, 4.78, 11.649], [4.603, 5.267, 1.884], [13.691, 12.89, 11.537], [3.623, 2.436, 10.593], [13.9, 8.959, 11.403], [3.523, 7.257, 11.45], [8.927, 13.905, 2.114], [13.405, 4.283, 2.857], [10.714, 1.049, 5.076], [9.113, 4.584, 12.674], [10.697, 8.382, 14.323], [10.855, 10.334, 2.479], [4.824, 13.356, 0.979], [10.249, 5.57, 1.219], [11.424, 5.624, 11.442], [12.172, 14.281, 0.642], [7.82, 3.678, 10.404], [10.203, 2.88, 2.906], [10.724, 11.818, 4.861], [11.435, 10.774, 13.043]]}}, "structure_relaxed_by_dft": {"cubic_cell_side_angstrom": 14.587, "positions_angstrom": {"Ge": [[4.847, 11.268, 14.013], [14.334, 12.989, 1.288], [12.896, 6.863, 13.524], [9.954, 10.133, 6.443], [10.763, 8.753, 9.98], [1.678, 14.243, 13.235], [0.774, 8.223, 4.551], [7.81, 7.963, 4.932], [12.175, 1.274, 9.565], [5.695, 7.559, 13.259], [7.227, 0.085, 0.51], [0.448, 13.959, 9.558], [1.78, 14.489, 6.066], [8.642, 13.948, 6.544], [4.947, 8.453, 7.424], [6.038, 13.851, 11.95], [1.854, 8.955, 12.748], [8.485, 4.337, 4.334], [13.285, 0.626, 12.949], [2.339, 3.023, 3.882], [9.841, 2.554, 7.023], [5.7, 2.907, 2.662], [7.187, 7.542, 10.1], [6.516, 11.132, 5.913], [1.323, 11.62, 4.144], [2.545, 6.293, 5.785], [0.661, 9.552, 1.466], [11.97, 11.907, 9.509], [3.858, 0.196, 9.25]], "S": [[0.546, 1.786, 13.336], [0.291, 6.404, 5.777], [11.604, 9.845, 7.929], [9.06, 7.489, 8.97], [2.377, 10.545, 2.492], [7.508, 8.312, 12.193], [7.884, 0.134, 12.927], [2.509, 13.171, 9.962], [13.909, 8.408, 2.852], [6.743, 2.969, 4.633], [4.461, 10.415, 6.49], [2.922, 13.026, 4.758], [6.258, 11.638, 12.333], [6.961, 2.304, 0.895], [13.999, 12.559, 3.459], [11.416, 3.117, 8.537], [1.677, 13.983, 1.018], [14.087, 10.973, 0.215], [5.594, 9.039, 9.501], [7.112, 9.905, 4.093], [9.928, 8.085, 5.569], [2.923, 7.697, 4.092], [3.101, 7.23, 7.772], [3.485, 0.918, 7.169]], "Se": [[6.051, 13.827, 9.579], [3.964, 1.398, 3.16], [6.089, 5.433, 10.093], [3.515, 4.169, 5.672], [6.328, 6.847, 6.406], [11.478, 1.662, 11.828], [7.902, 1.465, 7.731], [1.569, 7.772, 0.217], [2.705, 11.167, 12.953], [8.02, 10.693, 7.709], [9.373, 4.82, 6.463], [7.877, 6.349, 3.148], [0.646, 10.159, 5.903], [11.07, 14.025, 8.517], [14.571, 1.683, 9.521], [6.387, 13.425, 5.51]], "Te": [[12.502, 4.229, 0.265], [6.294, 5.205, 14.122], [0.071, 6.871, 9.966], [8.56, 11.368, 1.136], [9.651, 11.186, 10.878], [1.563, 4.566, 1.95], [4.208, 0.938, 13.03], [14.388, 13.15, 7.193], [2.713, 4.988, 12.892], [0.308, 1.653, 4.709], [5.465, 9.101, 0.729], [0.002, 4.79, 11.785], [4.672, 5.204, 1.868], [13.718, 12.936, 11.61], [3.624, 2.336, 10.65], [14.004, 9.078, 11.524], [3.553, 7.211, 11.485], [8.943, 13.879, 2.244], [13.523, 4.178, 2.892], [10.65, 1.05, 5.044], [9.242, 4.497, 12.696], [10.595, 8.412, 14.275], [10.757, 10.267, 2.439], [4.942, 13.4, 0.993], [10.322, 5.648, 1.296], [11.49, 5.69, 11.47], [12.216, 14.317, 0.564], [7.982, 3.719, 10.372], [10.229, 3.075, 2.888], [10.758, 11.887, 4.741], [11.273, 10.898, 13.098]]}}, "run_times": ["melt and quench on a learned NEP in LAMMPS, and an anneal on PET-MAD-S 1.6, 6 runs (100 atoms): 1,011 to 1,355 s each on 4 vCPUs (AMD EPYC).", "r²SCAN+rVV10 relaxation in VASP, 6 runs (100 atoms): 578 to 1,935 s each on 16 vCPUs (AMD EPYC, Intel Xeon).", "r²SCAN response to a field in VASP, 4 runs (100 atoms): 1,697 to 4,434 s each on 16 vCPUs (AMD EPYC, Intel Xeon).", "r²SCAN+rVV10 force constants in VASP, 4 runs (100 atoms): 757 to 960 s each on 16 vCPUs (AMD EPYC).", "r²SCAN+rVV10 elastic constants in VASP, 6 runs (100 atoms): 907 to 1,813 s each on 16 vCPUs (AMD EPYC, Intel Xeon).", "HSE06 levels in VASP, 4 runs (100 atoms): 166 to 234 s each on 16 vCPUs (AMD EPYC).", "r²SCAN optical spectrum in VASP, 4 runs (100 atoms): 452 to 851 s each on 16 vCPUs (AMD EPYC, Intel Xeon)."]}